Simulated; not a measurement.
{"formula": "Sc2AuGa2", "space_group": "P4/mbm", "property": "optical response and colour of a metal", "method": {"name": "r²SCAN", "program": "dft", "known_error": "In our tests on 21 metals, its reflectance near 633 nm missed the measured one by 4 percentage points in the median, but by 19 to 28 in copper, TiN and AuAl₂, and in an earlier test by 38 in VN."}, "notes": ["The spectrum is that of independent particles, without local fields or spin–orbit coupling. The free electrons' damping isn't calculated, but taken as 0.1 eV. The transitions between bands are smeared by 0.1 eV, and their lifetimes, which would smooth peaks and dips, are left out.", "A reflectance is a flat surface's at normal incidence, and the colour is that of its mirror reflection in daylight. They and ε are means over polarisations. The film is free-standing and has that mean ε, and the sunlight is AM1.5G. The sphere is far smaller than the wavelength, and a value for a range is a mean over photon energy. The dip is the lowest clear local minimum from 390 to 750 nm, and its place is only rough.", "r²SCAN puts the filled d bands of Au too high, so any transitions from them begin too low, in a true metal by some tenths of an eV.", "The lowest plasmon is taken as the first energy at which ε₁ rises through zero with an ε₂ under 2, or under 5 if that zero is sharp. The strongest peak of energy loss can lie far higher. Over 8 eV ε₁ often grazes zero, so the plasmon can be many eV wide, and another zero could have counted. Its energy hasn't been tested against measurement."], "values": {"unscreened_plasma_energy_of_free_electrons_eV": 3.25, "least_unscreened_plasma_energy_over_polarisations_eV": 2.94, "polarisation_of_plasmon_and_onset": "along c", "lowest_plasmon_eV": 13.84, "interband_onset_eV": null, "reflectance_percent": {"450 nm": 53, "550 nm": 46, "633 nm": 48, "650 nm": 49}, "permittivity_at_633_nm": {"ε1": 5.4, "ε2": 20}, "dip_in_reflectance": {"wavelength_nm": 580, "reflectance_percent": 46}, "interband_ε2": {"0.5 eV": 40, "0.75 eV": 41, "1 eV": 29, "1.25 eV": 23, "1.5 eV": 18, "2 eV": 20, "3 eV": 9.0, "5 eV": 12}, "colour_CIELAB": {"L*": 74, "a*": 2, "b*": -5, "C*": 5}, "sunlight_absorbed_by_an_opaque_piece_percent": 46, "daylight_through_a_10_nm_film_percent": 24, "width_of_hyperbolic_range_eV": 0.0, "absorption_of_a_small_sphere_in_water_um2_per_um3": {"400 to 700 nm": 16, "700 to 1350 nm": 6.6}, "mean_interband_ε2_from_800_to_2500_nm": 30}, "structure": {"cell": {"a": 6.65, "c": 4.182}, "sites": [["Sc", "4g", 0.169, 0.669, 0], ["Au", "2b", 0, 0, 0.5], ["Ga", "4h", 0.3672, 0.8672, 0.5]], "relaxed_in": "r²SCAN", "starting_structure": "a calculated one from the Open Quantum Materials Database"}, "ground_state": {"method": "r²SCAN", "program": "dft", "energy_above_hull_meV_per_atom": 2, "magnetic_order": "none"}, "notes_on_the_results": {"notes": ["The free electrons' plasma energy is 3.25 eV (2.9 across c and 3.8 along c). The plasmon is given for light polarised along c, where the crystal conducts best. That polarisation's ε₁ first rises through zero at 1.98 eV, but with an ε₂ of 4.8 that is too damped to count as a plasmon. With such a loss a zero counts only if its width is under a fifth of its energy, and this one's width is 0.56 eV. The lowest zero that is sharp, or has little loss, is the plasmon at 13.84 eV.", "Up to 8 eV, the mean ε₂ of the transitions between bands has a local peak of 13 at 5.3 eV. For light polarised along c, the ε₂ of the transitions between bands is already over 1 at 0.3 eV, the lowest energy that is looked at, so no onset is given. A clear window, in which it stays under 1 just above the plasmon, is looked for only where the plasmon lies under 5 eV.", "At 633 nm, by axis, ε is 8.3 + 28i across c and −0.30 + 4.9i along c. Depending on the polarisation, it reflects 56% across c and 32% along c, a contrast of 24 points.", "Between 0.5 and 5 eV, a small sphere of it in water absorbs with its most prominent peak at 1.86 eV, where its cross-section for each volume is 15 μm² per μm³ and ε is −2.1 + 5.5i for the polarisation that absorbs most. By 5 eV that cross-section has risen further, to 38. The sphere's plasmon needs ε₁ near −3.5 and a small ε₂.", "From 2.23 eV to 3.69 eV, ε₁ is negative for one polarisation and positive for another, and that is the widest of several such stretches. But to count as hyperbolic it has to be larger in size than ε₂ in both, and no such range is 0.05 eV wide. Within that stretch it comes nearest at 2.76 eV, where ε is −8.7 + 14i across c and 7.9 + 7.7i along c."]}, "run_times": {"this_property": ["r²SCAN single point with independent-particle optics (10 atoms, 350 k-points, 75 empty bands, k·p interpolation between the k-points): 28 min on 4 vCPUs (AMD EPYC)."]}}